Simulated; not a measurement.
{"formula": "OsOF4", "space_group": "P2_1/c", "property": "effective masses", "method": {"name": "r²SCAN+rVV10 without spin–orbit coupling or phonons, as the bare bands' conductivity masses, averaged over each edge's carriers at 300 K", "program": "The DFT code and BoltzTraP2 26.3.1"}, "notes": ["A carrier's mass is the harmonic mean over directions.", "The distance to the next band is the least at one k-point, among the states within 0.1 eV of the edge.", "Spin–orbit coupling on its heavy atoms can change the masses markedly.", "Values are capped at 50 mₑ. A heavier mass is only rough, and the interpolation's noise can make it far too light.", "Coordinates of k are in the reciprocal axes of the conventional cell."], "caution": "Some of these results are doubtful; see the notes after them.", "structure": {"cell": {"a": 5.203, "b": 12.421, "c": 5.554, "beta": 117.73}, "sites": [["Os", "4e", 0.0974, 0.145, 0.3198], ["O", "4e", 0.2522, 0.6187, 0.3294], ["F", "4e", 0.025, 0.2104, 0.9498], ["F", "4e", 0.2234, 0.0875, 0.6644], ["F", "4e", 0.2409, 0.0215, 0.234], ["F", "4e", 0.4567, 0.2088, 0.4194]], "relaxed_in": "r²SCAN+rVV10", "starting_structure": "a calculated one from the Materials Project"}, "values": {"electron_mass_mₑ": 7.1, "electron_masses_by_direction_mₑ": {"at 3° from a": 2.7, "along b": 33, "at 3° from the normal to the ab plane": 47}, "electron_density_of_states_mass_mₑ": 16, "effective_density_of_conduction_states_at_300_K_per_cm3": 1.7e+21, "conduction_bottom_at": "near k = (0.09, 0, −0.46)", "distance_to_the_next_conduction_band_eV": 0.0, "hole_mass_mₑ": 13, "hole_masses_by_direction_mₑ": {"along b": 7.4, "along c": 12, "normal to the bc plane": "over 50"}, "hole_density_of_states_mass_mₑ": 13, "effective_density_of_valence_states_at_300_K_per_cm3": 1.2e+21, "valence_top_at": "Γ", "distance_to_the_next_valence_band_eV": 0.0}, "ground_state": {"method": "r²SCAN+rVV10", "program": "dft", "energy_above_hull_meV_per_atom": 59, "magnetic_order": "none"}, "notes_on_the_results": {"notes": ["Holes, whose edge lies at Γ: 7.43 mₑ along b, 11.5 along c and 150 normal to the bc plane, with a harmonic mean of 13.1. Their density-of-states mass, with all bands and valleys, is 13.2 mₑ. At the edge's own wavevector, the next band lies 0.11 eV lower. Among the states within 0.1 eV of the edge, that vertical distance falls to zero.", "The gap of these bands, 1.01 eV, is well under HSE06's with spin–orbit coupling, 2.61, but HSE06 can overstate the gaps of such compounds, so either may be the nearer.", "The remaining notes are on the crystal's structure and ground state.", "The crystal lies 59 meV per atom above another structure of this formula, one built by analogy with a form of WOF₄, in space group C2/m.", "At its size, the gap in r²SCAN+rVV10 is typically 20 to 40% too narrow, by our tests, and can be under half the real one."], "on_the_method": {"known_error": "We have no test on bands as narrow as its electrons' and holes', whose masses depend strongly on the functional, and whose real carriers often hop as small polarons."}}, "run_times": {"this_property": ["r²SCAN+rVV10 single point with band energies, 6 runs (24 atoms, 30 k-points): from 10 s (bands at 20 k-points) to 35 s (bands at 320 k-points) on 16 vCPUs (AMD EPYC), summing to 2.4 min.", "r²SCAN+rVV10 single point with band energies (24 atoms, 30 k-points, bands at 1 k-point): 12 s on 4 vCPUs (AMD EPYC).", "BoltzTraP2, band interpolation and Boltzmann transport (24 atoms, 12 bands, 603 irreducible k-points): 32 s on 4 vCPUs (Intel Xeon).", "Together these used 41 vCPU-minutes."]}}